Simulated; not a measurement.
{"formula": "Na3Ho2ScSe6", "space_group": "C2/m", "property": "band gap", "method": {"name": "HSE06, without phonons or spin–orbit coupling", "program": "our DFT code", "known_error": "In our tests on six semiconductors with 4f electrons in the core, HSE06's gap was narrower than the measured one, mostly an edge of absorption, by 0.35 eV on average and by up to 0.6."}, "notes": ["HSE06's band edges were sought on its k-mesh, at points where the ground state's bands lie at or near their edges, and where its own levels pointed to a narrower gap. So a place that symmetry doesn't fix is usually taken from those bands, and is only rough.", "Real 4f levels can lie within the gap, and absorb light below it.", "Coordinates of k are in the reciprocal axes of the conventional cell.", "The remaining notes are on the crystal's structure and ground state.", "Ho is calculated as trivalent, with its 4f electrons held in the core, so their moment and levels are left out. Its PAW file is pslibrary's, regenerated with an added f projector that was set by agreement with VASP."], "structure": {"cell": {"a": 6.976, "b": 12.085, "c": 7.237, "beta": 108.77}, "sites": [["Na", "2a", 0, 0, 0], ["Na", "4g", 0, 0.3314, 0], ["Ho", "4h", 0, 0.1664, 0.5], ["Sc", "2d", 0, 0.5, 0.5], ["Se", "4i", 0.2532, 0, 0.7278], ["Se", "8j", 0.2377, 0.3384, 0.7283]], "relaxed_in": "r²SCAN+rVV10", "starting_structure": "a calculated one from the Alexandria database"}, "values": {"band_gap_eV": 2.46, "gap_type": "indirect", "valence_top_at": "Γ", "conduction_bottom_at": "zone-boundary point k = (0, 1, 0)", "least_direct_gap_eV": 3.05, "least_direct_gap_at": "near k = (0.01, 0.76, 0)"}, "ground_state": {"method": "r²SCAN+rVV10", "program": "our DFT code", "energy_above_hull_meV_per_atom": 5, "band_gap_eV": 1.94, "magnetic_order_without_4f_moments": "none"}, "run_times": {"this_property": ["Our DFT code, HSE06 single point with band energies (12 atoms, 36 k-points, bands at 4 k-points): 81 s on 16 vCPUs (AMD EPYC)."]}}